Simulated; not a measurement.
{"title": "Ni dissolved in ε-TaN", "series": ["Guests in ε-TaN, between the sites", "Guests in ε-TaN, on the N site", "Guests in ε-TaN, on the Ta site", "Ni in conducting nitrides, between the sites", "Ni in conducting nitrides, on a metal's site", "Ni in conducting nitrides, on a non-metal's site"], "method": "Plane-wave PAW DFT in our DFT code, in a neutral periodic cell of the ideal crystal, of fixed size, at 0 K, with no zero-point energy or spin–orbit coupling. The learned potential PET-OMat-S 1.0 proposed starting structures, and gives none of the values. r²SCAN relaxed them with quicker settings: a 2×2×2 k-mesh, a smearing of 0.2 eV, coarser grids, larger cores for a host's late metals, and plane waves that fade out around 390 eV. r²SCAN's energies are single points at those structures, on a 5×4×4 mesh (interpolated from a coarser one) with that cutoff at 510 eV and a search for lower electronic and magnetic states, and are extrapolated from a smearing of 0.1 eV to none. PBEsol, RPBE and optB86b-vdW gave single points on the coarse mesh, with spin only where r²SCAN has moments and with those structures stretched to each one's own lattice, and take r²SCAN's correction for the mesh. Tantalum has 13 valence electrons.", "definitions": "A solution energy is that of putting one guest atom in the crystal, and is positive where that costs energy. The guest comes from face-centred cubic Ni, whose atoms' moments, in μB, are 0.7 in r²SCAN, 0.6 in PBEsol, 0.7 in RPBE and 0.6 in optB86b-vdW. A removed host atom goes to a reservoir at either of two limits. Each is where the host meets that pure element (body-centred cubic Ta; N₂ gas) or, if that comes first, where the other element's vacancies cost nothing. Each method has its own limits, which are named as in r²SCAN. These are outer bounds, which ignore antisites, the host's other compounds and any that the guest would form. A relaxation volume is by how much the defect would swell the crystal at a fixed shape (which the bulk modulus also assumes), from the cell's pressure. The strain energy is roughly what that swelling would take off the solution energy, and hasn't been taken off. A route's highest saddle includes the making of any vacancy, and so is its activation energy in equilibrium, along its easiest direction. Routes and sites that aren't listed aren't compared, and may be lower.", "known_errors": "These solution energies haven't been checked against measurements. Interstitials' barriers in compounds haven't been checked against measurements. In compounds, activation energies were on average 51% off the measured ones, and 9 of 10 were too high. That misses our mark for the values. In tests, a final mesh 1.6 times as dense moved 9 solution energies by 0.03 eV on average (0.9% of their size, and 0.06 eV at most). Cells of twice the size moved 15 solution energies by 0.05 eV on average (1.4% of their size, and 0.19 eV at most). VASP in our DFT code's place moved 9 solution energies by 0.01 eV on average (0.3% of their size, and 0.03 eV at most).", "doubts": ["Some of these results are doubtful; see the notes after them."], "host": {"name": "ε-TaN", "structure": "the hexagonal ε phase", "space_group": "P-62m (189)", "r²SCAN lattice constants, Å": [5.201, 5.201, 2.909], "r²SCAN bulk modulus, GPa": 324, "supercell": "270 sites, at least 14.55 Å from their images", "formation energy, eV per atom": {"r²SCAN": -1.35, "PBEsol": -1.34, "RPBE": -0.98, "optB86b-vdW": -1.34}, "r²SCAN mean Bader charges, e": {"Ta": 1.72, "N": -1.72}, "r²SCAN chemical potentials, in eV from the pure elements'": {"Ta-rich": {"Ta": 0.0, "N": -2.7}, "N-rich": {"Ta": -2.7, "N": 0.0}}}, "sites": {"on the Ta site": {"solution energy, eV": {"against pure Ta": {"r²SCAN": 3.23, "PBEsol": 3.56, "RPBE": 3.1, "optB86b-vdW": 3.46}, "Ta-rich": {"r²SCAN": 3.23, "PBEsol": 3.56, "RPBE": 3.1, "optB86b-vdW": 3.46}, "N-rich": {"r²SCAN": 0.53, "PBEsol": 0.87, "RPBE": 1.13, "optB86b-vdW": 0.77}}, "agreement": "r²SCAN, PBEsol, RPBE and optB86b-vdW put its value against pure Ta from 3.10 to 3.56 eV, a spread of 14% of r²SCAN's value.", "in r²SCAN": {"guest's nearest atoms' distances, Å": {"N": [2.03, 2.03, 2.07, 2.07], "Ta": [2.55]}, "guest's Bader charge, e": 0.6, "guest's Bader volume, Å³": 10.0, "guest's moment, μB": 1.04, "relaxation volume, Å³": -0.7, "those distances in the perfect crystal, Å": {"N": [2.16, 2.16, 2.16, 2.16, 2.16, 2.16]}, "guest's distance from the site, Å": 0.71, "largest move of a host atom, Å": 0.08, "strain energy of the fixed cell, eV": 0.0, "atoms around the guest (x y z from it, Å)": "N 1.13 0.80 -1.49; N 1.13 0.80 1.49; N -1.04 -1.02 -1.47; N -1.04 -1.02 1.47; Ta -0.51 -2.50 0.00; Ta 2.12 -0.98 -1.47; Ta 2.12 -0.98 1.47; N -1.54 1.77 -1.50; N -1.54 1.77 1.50; Ta 2.10 2.01 0.00; Ta -0.50 0.53 -2.85; Ta -0.50 0.53 2.85; N 1.10 -2.75 -1.45; N 1.10 -2.75 1.45", "each Wyckoff site's energy over the lowest, with the quicker settings, eV": [["1a", 0.14], ["2d", 0.0]]}}, "on the N site": {"solution energy, eV": {"against pure N": {"r²SCAN": 6.5, "PBEsol": 6.33, "RPBE": 5.54, "optB86b-vdW": 6.27}, "Ta-rich": {"r²SCAN": 3.8, "PBEsol": 3.64, "RPBE": 3.58, "optB86b-vdW": 3.58}, "N-rich": {"r²SCAN": 6.5, "PBEsol": 6.33, "RPBE": 5.54, "optB86b-vdW": 6.27}}, "agreement": "r²SCAN, PBEsol, RPBE and optB86b-vdW put its value against pure N from 5.54 to 6.50 eV, a spread of 15% of r²SCAN's value.", "in r²SCAN": {"guest's nearest atoms' distances, Å": {"Ta": [2.17, 2.32, 2.32, 2.33, 2.33]}, "guest's Bader charge, e": -1.16, "guest's Bader volume, Å³": 13.6, "guest's moment, μB": 0.0, "relaxation volume, Å³": 10.1, "those distances in the perfect crystal, Å": {"Ta": [2.04, 2.16, 2.16, 2.16, 2.16]}, "guest's distance from the site, Å": 0.17, "largest move of a host atom, Å": 0.29, "strain energy of the fixed cell, eV": 0.03, "atoms around the guest (x y z from it, Å)": "Ta 1.09 -1.88 0.00; Ta -1.78 -0.15 -1.48; Ta -1.78 -0.15 1.48; Ta 1.03 1.47 -1.48; Ta 1.03 1.47 1.48; N -2.30 -1.66 0.00; N 2.59 1.16 0.00; N -0.10 0.18 -2.94; N -0.10 0.18 2.94; N 0.43 2.92 0.00; N -2.75 1.09 0.00; Ta -1.62 2.81 0.00; Ta 0.92 -1.59 -2.87; Ta 0.92 -1.59 2.87; N -0.12 -3.49 0.00; N 3.09 -1.64 0.00"}}, "added, as an interstitial": {"solution energy, eV": {"r²SCAN": 5.69, "PBEsol": 5.61, "RPBE": 5.56, "optB86b-vdW": 5.5}, "agreement": "r²SCAN, PBEsol, RPBE and optB86b-vdW put it from 5.50 to 5.69 eV, a spread of 3% of r²SCAN's value.", "in r²SCAN": {"form": "The guest lies off the sites, 1.77 Å from the nearest.", "guest's nearest atoms' distances, Å": {"N": [1.9, 1.9], "Ta": [2.14, 2.14, 2.34, 2.34]}, "guest's Bader charge, e": -0.49, "guest's Bader volume, Å³": 11.3, "guest's moment, μB": 0.0, "relaxation volume, Å³": 13.1, "atoms around the guest (x y z from it, Å)": "N -0.52 0.90 1.59; N -0.52 0.90 -1.59; Ta 0.58 -1.01 1.79; Ta 0.58 -1.01 -1.79; Ta 0.52 2.28 0.00; Ta -2.23 0.69 0.00; Ta 3.06 0.61 0.00; N 2.58 -0.91 1.50; N 2.58 -0.91 -1.50; Ta -2.06 -2.35 0.00; N -0.51 -2.69 -1.50; N -0.51 -2.69 1.50; N 2.08 1.87 1.46; N 2.08 1.87 -1.46; N -2.67 -0.87 1.46; N -2.67 -0.87 -1.46", "strain energy of the fixed cell, eV": 0.06}}}, "compared": {"Ta-rich": {"lowest of these sites": {"r²SCAN": "Ta site", "PBEsol": "Ta site", "RPBE": "Ta site", "optB86b-vdW": "Ta site"}, "each route's highest saddle over the guest on its lowest site, eV": {"as an interstitial": {"r²SCAN": 4.36, "PBEsol": 3.74, "RPBE": 4.17, "optB86b-vdW": 3.84}, "by Ta vacancies": {"r²SCAN": 6.42, "PBEsol": 6.34, "RPBE": 5.32, "optB86b-vdW": 6.18}}, "lowest of these routes": {"r²SCAN": "as an interstitial", "PBEsol": "as an interstitial", "RPBE": "as an interstitial", "optB86b-vdW": "as an interstitial"}}, "N-rich": {"lowest of these sites": {"r²SCAN": "Ta site", "PBEsol": "Ta site", "RPBE": "Ta site", "optB86b-vdW": "Ta site"}, "each route's highest saddle over the guest on its lowest site, eV": {"as an interstitial": {"r²SCAN": 7.06, "PBEsol": 6.43, "RPBE": 6.14, "optB86b-vdW": 6.52}, "by Ta vacancies": {"r²SCAN": 3.72, "PBEsol": 3.65, "RPBE": 3.35, "optB86b-vdW": 3.49}}, "lowest of these routes": {"r²SCAN": "by Ta vacancies", "PBEsol": "by Ta vacancies", "RPBE": "by Ta vacancies", "optB86b-vdW": "by Ta vacancies"}}}, "notes_on_the_results": {"doubts": ["The route as an interstitial has doubts, which its own record lists.", "The route by Ta vacancies has doubts, which its own record lists."]}, "run_times": ["r²SCAN relaxation of the perfect supercell, in our DFT code (270 atoms): 568 s on 16 vCPUs (AMD EPYC).", "r²SCAN single points at the full cutoff, on the fine mesh with a search for lower electronic states, and on the coarse mesh, in our DFT code, 3 runs (270 atoms): 63 to 91 s each on one H200.", "single points in PBEsol, RPBE, optB86b-vdW, in our DFT code, 3 runs (270 to 271 atoms): 1,193 to 10,848 s each on 8 vCPUs (AMD EPYC, Intel Xeon).", "relaxations of a reference crystal or molecule in each functional, in our DFT code, 8 runs (1 to 6 atoms): 5 to 84 s each on 8 vCPUs (AMD EPYC, Intel Xeon).", "a search for single sites' forms with the learned potential PET-OMat-S 1.0, which only proposes structures, 2 runs (270 atoms): 244 to 472 s each on 4 vCPUs (AMD EPYC).", "r²SCAN relaxations of one site, in our DFT code, 2 runs (270 atoms): 849 to 3,671 s each on 16 vCPUs (AMD EPYC, Intel Xeon).", "single points in PBEsol, RPBE, optB86b-vdW, in our DFT code (270 atoms): 2,420 s on 16 vCPUs (AMD EPYC).", "a search for forms and paths with the learned potential PET-OMat-S 1.0, which only proposes structures (271 atoms): 3,630 s on 8 vCPUs (AMD EPYC).", "a stretch of the search for the lowest path, which is many r²SCAN relaxations and elastic bands, in our DFT code, 13 runs (271 atoms): 2 to 9,454 s each on 16 vCPUs (AMD EPYC, Intel Xeon).", "r²SCAN single points at the full cutoff, on the fine mesh with a search for lower electronic states, and on the coarse mesh, in our DFT code, 4 runs (271 atoms): 78 to 163 s each on one H100.", "single points in HSE06, in our DFT code (271 atoms): 250 s on one H100."]}